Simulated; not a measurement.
{"formula": "Ca2MgAu3Al4", "space_group": "P-4m2", "property": "Mössbauer parameters", "of": {"nucleus": "197Au"}, "method": {"name": "r²SCAN", "program": "dft", "known_error": "Those of linear gold(I) were 11 to 38% too small, and those of square-planar gold(III) up to 1.9 mm/s off, most of all where the measured one is near zero."}, "notes": ["Spin–orbit coupling is left out, which can move the gradients at and beside Au. In our tests it moved some heavy elements' by next to nothing, and Bi's in Bi₂Se₃ by over half.", "The line was fitted to shifts from −1.47 to +2.45 mm/s, so one outside that range may be further off."], "caution": "Some of these results are doubtful; see the notes after them.", "values": {"sites": {"Au1": {"isomer_shift_mm_per_s": null, "quadrupole_splitting_mm_per_s": -0.88, "Vzz_1e21_V_per_m2": -8.26, "asymmetry": 0, "Vzz_axis": "along c"}, "Au2": {"isomer_shift_mm_per_s": null, "quadrupole_splitting_mm_per_s": -0.37, "Vzz_1e21_V_per_m2": -3.52, "asymmetry": 0.02, "Vzz_axis": "along c (towards a neighbouring Al)"}}}, "structure": {"cell": {"a": 4.266, "c": 11.273}, "sites": [["Ca", "2g", 0, 0.5, 0.2578], ["Mg", "1a", 0, 0, 0], ["Au", "1b", 0.5, 0.5, 0], ["Au", "2g", 0, 0.5, 0.6301], ["Al", "1c", 0.5, 0.5, 0.5], ["Al", "1d", 0, 0, 0.5], ["Al", "2g", 0, 0.5, 0.8524]], "relaxed_in": "r²SCAN", "starting_structure": "a calculated one from the Alexandria database"}, "ground_state": {"method": "r²SCAN", "program": "dft", "energy_above_hull_meV_per_atom": 62, "magnetic_order": "none"}, "notes_on_the_results": {"notes": ["The parameters are for atoms at rest. Velocities are for the γ ray of 77.3 keV. The splitting has the sign of eQVzz, for the ground level's tabulated quadrupole moment Q of +547 mb (Stone, IAEA, INDC(NDS)-0833, 2021). A site's number counts its element's sites in the structure's order.", "At Au1 the isomer shift comes out as +4.20 mm/s.", "At Au2 the isomer shift comes out as +5.75 mm/s.", "At Au2, a coarser mesh of k-points changes the quadrupole splitting by 0.02 mm/s.", "By Löwdin's projections in the DFT code, Au1's d orbitals hold 9.64 electrons, and dxy + dx²−y² − (dxz + dyz)/2 − dz² is +0.03, with z along the axis of Vzz; Au2's d orbitals hold 9.56 electrons, and dxy + dx²−y² − (dxz + dyz)/2 − dz² is +0.01, with z along the axis of Vzz. These counts move charge from anions to cations, so they compare only between sites with like neighbours, and to about 0.03 electron. A positive imbalance makes Vzz more positive, but uneven p orbitals, which aren't counted, often outweigh it.", "The isomer shift is against a source in Pt, from the density at the nucleus by a straight line that is fitted to the measured shifts of 12 sites. It misses those by nearly a fifth of their range, so the shift isn't given as a value."]}, "run_times": {"this_property": ["r²SCAN single point with electric field gradients (10 atoms, 1,960 k-points): 2.4 min on 4 vCPUs (Intel Xeon).", "r²SCAN single point with electric field gradients on a coarser k-mesh as a check (10 atoms, 968 k-points): 33 s on 4 vCPUs (AMD EPYC).", "r²SCAN single point (10 atoms, 384 k-points): 26 s on 4 vCPUs (AMD EPYC).", "Together these used 13 vCPU-minutes."]}}